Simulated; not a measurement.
{"formula": "BaNbS3", "space_group": "Pm-3m", "property": "orbital make-up of the electronic states", "method": {"name": "r²SCAN, with Löwdin's projections of the states", "program": "our DFT code", "known_error": "In our tests on 61 crystals, our DFT code and VASP agreed within 0.05 eV on a centre and 1 point on a share nine times in ten, but another choice of orbitals often changes a share by 10 to 60% of itself, and typically moves a centre by 0.1 eV, or by 0.3 for an early metal's d and 0.7 for a metal's p."}, "notes": ["Our DFT code projects the states on free atoms' orbitals, made orthogonal by Löwdin's method, and our own script averages over energy, so counts and shares are approximate.", "A shell's centre is the mean energy of the middle 80% of its filled states, over all its element's atoms, and its marks are the means around their 10% and 90% points. Its count includes its share of the bonds, so a formally empty shell has one too.", "Energies are from the Fermi level, and states are counted down to −17 eV. A shell may have gaps between its marks, so its centre is a mean and needn't be a level. Weight in a distant band can pull a mark far out, and the centre too.", "Densities of states are of both spins, and are converged to about 5%, except beside narrow peaks and in dips. Those at the Fermi level are averaged over about 0.1 eV, so beside a steep edge they take in its tail.", "The rest of the states lies in shells that aren't named, such as most elements' outer s, or in no orbital, as between the atoms. Most metals' empty p shells aren't projected on, so their neighbours' counts and shares take in part of that weight.", "The empty d shell of Ba is projected on for the shares, and not for the counts.", "The d shell of Ba is wide enough to take in part of the neighbours' states, so its weight at the Fermi level can be too high.", "These states are calculated without spin–orbit coupling, which would split Ba 5p."], "caution": "The crystal's structure or ground state is in some doubt; see the notes after the results.", "values": {"filled_shells": {"Ba 5p": {"electrons_per_atom": 6.0, "centre_eV": -13.73, "lower_mark_eV": -14.4, "upper_mark_eV": -13.0}, "Nb 4d": {"electrons_per_atom": 4.1, "centre_eV": null, "lower_mark_eV": null, "upper_mark_eV": -0.5}, "S 3p": {"electrons_per_atom": 4.8, "centre_eV": -3.66, "lower_mark_eV": -5.6, "upper_mark_eV": -1.8}}, "states_at_the_fermi_level_per_eV_per_atom": 0.28, "mean_states_per_eV_per_atom_in_ranges_from_the_fermi_level": {"−1.5 to 0 eV": 0.21, "−0.3 to 0 eV": 0.25, "0 to 0.3 eV": 0.32, "0 to 1.5 eV": 0.68}, "shares_at_the_fermi_level_percent": {"Nb 4d": 68, "S 3p": 23, "Ba 5d": 4, "the rest": 4}, "states_at_the_fermi_level_per_eV_per_atom_of_its_element": {"Ba 5d": 0.056, "Nb 4d": 0.96, "S 3p": 0.11}}, "structure": {"cell": {"a": 4.879}, "sites": [["Ba", "1a", 0, 0, 0], ["Nb", "1b", 0.5, 0.5, 0.5], ["S", "3c", 0, 0.5, 0.5]], "relaxed_in": "r²SCAN", "starting_structure": "a calculated one from the Open Quantum Materials Database"}, "ground_state": {"method": "r²SCAN", "program": "our DFT code", "energy_above_hull_meV_per_atom": 59, "magnetic_order": "ferromagnetic", "kind_of_order_is_decided_in_this_method": false}, "notes_on_the_results": {"notes": ["Part of Nb 4d lies far down, among the s bands, which pull its lower mark down to −10.2 eV, and can pull its centre too, which comes out at −4.26 eV, so neither is given as a value.", "Within 1.5 eV of the Fermi level the density of states, per eV and atom and averaged over about 0.1 eV, is highest (1.44) at +1.20 eV. It stays above half of that from +0.93 to +1.43 eV. Within 1.5 eV of the Fermi level it is lowest (0.11) at −1.00 eV.", "The remaining notes are on the crystal's structure and ground state.", "Another structure of this formula, one from the Materials Project in space group P6_3/mmc, lies 41 meV per atom below the crystal.", "DFT often gives a metal weak moments that the real one lacks, so this one's may not be real."]}, "run_times": {"this_property": ["Our DFT code, r²SCAN single point with density of states, 8 runs (5 atoms, 14×14×14 k-mesh for the density of states, spin-polarised): from 32 s (7×7×7 k-mesh) to 71 s (11×11×11 k-mesh) on 4 vCPUs (Intel Xeon), summing to 6.1 min.", "Of these, the runs added for the analysis of the shells (methods run: r²SCAN) used 13 vCPU-minutes.", "Of these, the runs added for the analysis of the Fermi level (methods run: r²SCAN) used 11 vCPU-minutes.", "A calculation may also rest on runs that weren't added for it."]}}